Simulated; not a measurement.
{"formula": "KMgIrH6", "space_group": "P312", "property": "elastic stiffness", "method": {"name": "r²SCAN, from the stresses under strains of about 1% with the atoms relaxed, at 0 K", "program": "dft", "known_error": "In our tests of r²SCAN on semiconductors and insulators without moments, the bulk modulus was typically 6% from the measured one (167 crystals), and the shear modulus 4%, mostly too high (57)."}, "notes": ["The constants are the independent ones, in Voigt's notation, with x along a and y in the plane of a and b.", "The first three moduli are a polycrystal's, as Hill's means of Reuss's and Voigt's bounds, and they give the sound speeds and the Debye temperature. The hydrostatic bulk modulus is a single crystal's, in the limit of zero pressure. The minimum conductivity is Cahill's estimate of what vibrations alone would carry in the same solid fully disordered, at high temperature, and isn't the crystal's.", "An elastically stable crystal can still have unstable vibrations.", "The values leave out spin–orbit coupling.", "The remaining notes are on the crystal's structure and ground state.", "The gap in r²SCAN is typically 20 to 30% too narrow, by our tests.", "With spin–orbit coupling a gap in r²SCAN is usually too narrow, so it needn't be nearer the real one than the gap without."], "structure": {"cell": {"a": 4.764, "c": 5.791}, "sites": [["K", "1a", 0, 0, 0], ["Mg", "1d", "1/3", "2/3", 0.5], ["Ir", "1f", "2/3", "1/3", 0.5], ["H", "6l", 0.3876, 0.0612, 0.6756]], "relaxed_in": "r²SCAN", "starting_structure": "a calculated one from the Alexandria database"}, "values": {"bulk_modulus_GPa": 34.4, "shear_modulus_GPa": 16.6, "young_modulus_GPa": 43.0, "poisson_ratio": 0.29, "elastically_stable": true, "elastic_constants_GPa": {"C11": 84.1, "C12": 34.0, "C13": 13.6, "C33": 43.5, "C44": 10.0, "C15": -4.6}, "density_g_per_cm3": 3.82, "hydrostatic_bulk_modulus_GPa": 31.7, "bulk_modulus_bounds_GPa": [31.7, 37.1], "shear_modulus_bounds_GPa": [14.2, 19.1], "universal_anisotropy_index": 1.9, "bulk_over_shear_modulus": 2.07, "young_moduli_along_x_y_z_GPa": [64.7, 64.7, 40.4], "linear_compressibilities_along_x_y_z_per_TPa": [6.27, 6.27, 19.1], "longitudinal_sound_speed_km_per_s": 3.85, "transverse_sound_speed_km_per_s": 2.09, "mean_sound_speed_km_per_s": 2.33, "debye_temperature_K": 298, "minimum_lattice_thermal_conductivity_W_per_m_K": 0.82}, "ground_state": {"method": "r²SCAN", "program": "dft", "energy_above_hull_meV_per_atom": 0, "magnetic_order": "none"}, "run_times": {"this_property": ["r²SCAN relaxation in a fixed cell for the elastic constants, 4 runs (9 atoms, 180 k-points): from 6 s to 10 s (both of those: 5 steps) on 16 vCPUs, summing to 34 s.", "r²SCAN relaxation in a fixed cell for the elastic constants (9 atoms, 180 k-points, 1 step): 12 s on 4 vCPUs (Intel Xeon).", "Together these used 9.9 vCPU-minutes."]}}